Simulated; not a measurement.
{"formula": "GaAlO3", "space_group": "R32", "property": "piezoelectric response", "method": {"name": "r²SCAN, from the Berry phases and stresses of strained cells, the Born charges and the vibrations at Γ, at 0 K", "program": "dft", "known_error": "In our tests of r²SCAN on three crystals like wurtzite, d₃₃ was 2 to 20% from the measured one, and a soft crystal's coefficients, or those whose electrons' and atoms' parts largely cancel, can be much further off."}, "notes": ["The coefficients are the independent ones of one domain, in Voigt's notation, with x along a and y in the plane of a and b. e is for a held strain, and d for a free crystal.", "The remaining notes are on the crystal's structure and ground state.", "The gap in r²SCAN is typically 20 to 30% too narrow, by our tests."], "values": {"largest_longitudinal_e_C_per_m2": 0.26, "largest_longitudinal_d_pC_per_N": 1.0, "largest_shear_d_pC_per_N": 2.0, "size_of_hydrostatic_d_pC_per_N": 0.0, "largest_longitudinal_g_mV_m_per_N": 10.5, "largest_thickness_coupling_k2_percent": 0.2, "largest_shear_thickness_coupling_k2_percent": 0.5, "largest_clamped_film_e31f_C_per_m2": 0.37, "largest_harvesting_figure_GPa": 1.4, "e_C_per_m2": {"e11": -0.26, "e14": 0.0}, "d_pC_per_N": {"d11": -1.0, "d14": 0.4}, "elastic_constants_GPa": {"C11": 452, "C12": 180, "C13": 132, "C33": 434, "C44": 113, "C14": 21.6}}, "structure": {"cell": {"a": 4.876, "c": 13.212}, "sites": [["Ga", "6c", 0, 0, 0.1043], ["Al", "6c", 0, 0, 0.3971], ["O", "9d", 0.3165, 0, 0], ["O", "9e", 0.7055, 0, 0.5]], "relaxed_in": "r²SCAN", "starting_structure": "an ordered model of a disordered alloy, made by putting other elements into a structure from the Materials Project or the Crystallography Open Database and relaxing it with the learned potential PET-OMat"}, "ground_state": {"method": "r²SCAN", "program": "dft", "energy_above_hull_meV_per_atom": 20, "magnetic_order": "none"}, "notes_on_the_results": {"notes": ["The longitudinal e is largest in size along a, at −0.26 C/m². Of that, +0.03 comes from the electrons with the atoms held, and −0.29 from the atoms' shifts, to which the vibration at 324 cm⁻¹ (50% O, 37% Ga and 13% Al, by kinetic energy) gives −0.23.", "A plate's most nearly longitudinal thickness vibration has a coupling k² of up to 0.2%, with the plate's normal along a. Along it, the static permittivity with the cell held is 10.7, and the stiffness against stretching is 452 GPa. A shear thickness vibration's k² is up to 0.5%, with the normal along (x, y, z) = (0.00, −1.00, 0.07). Its motion is along (x, y, z) = (1.00, 0.00, 0.00), with an e of 0.26 C/m² in size and a stiffness at zero field of 133 GPa. The static permittivity along that normal is 10.7.", "In a film that its substrate holds in the plane, the transverse coefficient e₃₁,f, which is the charge on its faces for a stretch in the plane, is up to 0.37 C/m² in size, with the film's normal along a. With that normal, e₃₁,f is +0.37 C/m² for a stretch along (x, y, z) = (0.00, 1.00, 0.05), against +0.08 for one across that. Of the +0.37, −0.05 comes from the electrons with the atoms held, and +0.42 from the atoms' shifts, to which the vibration at 324 cm⁻¹ (50% O, 37% Ga and 13% Al, by kinetic energy) gives +0.31. The harvesting figure e₃₁,f²/ε is up to 1.4 GPa, with the normal along a, where the film's relative permittivity is 10.7.", "In size, the largest longitudinal d is 1.0 pC/N, along a. The largest voltage coefficient g of a plate with electrodes on its faces, which is d over the free crystal's permittivity, both along its normal, is 10.5 mV m/N, along a. The largest shear coefficient of any cut is 2.0 pC/N in size, with the field along (x, y, z) = (0.00, −0.99, 0.10), and the shear in a plane that contains the field. The crystal isn't polar, so an equal pressure on all sides gives no polarisation."]}, "run_times": {"this_property": ["r²SCAN DFPT Γ-point phonons, permittivity and Born charges with their ground state (10 atoms, 100 k-points, 100-point k-mesh for the density and further k-points of its own for the field's response): 11 s on 16 vCPUs (AMD EPYC).", "r²SCAN single point with Berry-phase polarisation, 5 runs (10 atoms, 5×5×5 k-mesh): 9 to 16 s each on 4 vCPUs (AMD EPYC), summing to 66 s.", "Together these used 7.3 vCPU-minutes."]}}